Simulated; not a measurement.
{"formula": "Ba3(BO3)P", "space_group": "P6_3/mmc", "property": "doping limits", "method": {"name": "r²SCAN supercells of the charged native defects, at one k-point, corrected for their size, and set against HSE06's band edges", "program": "VASP 6.6.1, with our DFT code for the band edges and the permittivity, and pydefect 0.10.1 for the correction", "known_error": "Where two crystals' limits differed by 0.75 eV or more, the one with the lower value had reached the higher measured carrier density in 26 of 26 p-type pairs, mostly against three oxides, and 36 of 47 n-type ones, and in wide gaps the limits can be too hopeful by 0.7 eV or more."}, "notes": ["The limits are from vacancies of Ba, B, P and O; the vacancy of a whole BO₃ ion; interstitial Ba, B, P and O; the antisites O on P, O on Ba, O on B, P on Ba, P on B, Ba on O, Ba on P, B on O, P on O and B on P. Net charges are in brackets, with any spin. With its electrons paired, each is taken at its usual charges, or, if it has none, at growing charges of both signs, up to one that is too great for it, and beyond 4 only as far as its ions' full charges lead. Unpaired electrons are tried where one of those states has a level for them. A listed state needn't be the defect's stable one anywhere in the gap, and at a high charge may include carriers that the host traps beside it. No molecular ion was calculated as an interstitial. The supercell has 48 atoms, and its images lie 9.6 Å apart. There, at one mean-value k-point, away from Γ, VASP relaxed 156 defect structures with PBEsol, and then, with r²SCAN, each defect's best at each charge that it held. A relaxation stops, often at its first step in the second functional, once it is predicted to gain under 4 meV more in the first or 8 meV in the second, and that gain is counted. One that runs out of steps may have up to 50 meV left. The size correction (after Kumagai and Oba) uses a static permittivity of 14.5 to 15.4 by axis.", "A limit is the Fermi level at which the first of these native defects costs nothing, and says nothing of whether a dopant dissolves or is shallow.", "The remaining notes are on the crystal's structure and ground state.", "The gap in r²SCAN is typically 20 to 30% too narrow, by our tests."], "structure": {"cell": {"a": 5.515, "c": 13.615}, "sites": [["Ba", "2b", 0, 0, 0.25], ["Ba", "4f", "1/3", "2/3", 0.5989], ["B", "2c", "1/3", "2/3", 0.25], ["P", "2a", 0, 0, 0], ["O", "6h", 0.4785, 0.957, 0.25]], "relaxed_in": "r²SCAN", "starting_structure": "a measured one from the Crystallography Open Database"}, "values": {"host_band_gap_eV": 2.27, "p_type_limit_above_valence_band_eV": null, "n_type_limit_below_conduction_band_eV": -0.08, "growth_for_these_limits": "the best for each doping"}, "ground_state": {"method": "r²SCAN", "program": "our DFT code", "energy_above_hull_meV_per_atom": 0, "magnetic_order": "none"}, "notes_on_the_results": {"notes": ["Aligned by the mean electrostatic potential, HSE06's valence-band top lies 0.34 eV below r²SCAN's, and its conduction-band bottom 0.21 eV above r²SCAN's, whose gap is 1.73 eV with the supercell's settings. The chemical potentials are bounded by the crystal's competing phases, calculated in our DFT code with r²SCAN at 0 K, and by O₂ at 1000 K and 1 bar, with free energies from CODATA and the NIST-JANAF tables. Any lower form of its own formula is ignored.", "p-type limit: not settled, since the atoms didn't settle around interstitial P (3+), which might pin first. The structures that did settle put it at −0.26 eV or more, counted from the valence-band top into the gap. Only with the Fermi level at that value would the BO₃ vacancy (3+) cost nothing. This is with chemical potentials, counted from the elements at 0 K, of −1.76 eV for Ba, −1.17 eV for B, −0.73 eV for P and −4.28 eV for O, in equilibrium with solid Ba₃(BO₃)₂ from our own calculations, solid Ba₃P₄ from the Materials Project and solid Ba₃(PO₄)₂ from the Materials Project. The limit depends on how stable solid Ba₃(BO₃)₂ really is, for which only a predicted structure was used.", "In that growth, with the Fermi level at the valence-band top, the formation energies, in the order in which the donors would pin it, are 0.77 eV for the BO₃ vacancy (3+), 0.82 eV for the P vacancy (3+), 0.56 eV for the P vacancy (2+, spin 1/2), 0.94 eV for the BO₃ vacancy (2+, spin 1/2), 1.28 eV for the O vacancy (2+), 1.38 eV for interstitial Ba (2+), 2.84 eV for Ba on O (4+), 3.25 eV for Ba on P (4+, spin 1/2), 2.51 eV for P on Ba (3+), 3.48 eV for B on O (4+, spin 1/2), 4.71 eV for Ba on P (5+), 2.92 eV for B on O (3+), 3.06 eV for Ba on O (3+, spin 1/2), 1.11 eV for interstitial P (+, spin 1), 3.40 eV for Ba on P (3+), 2.58 eV for P on Ba (2+, spin 1/2), 1.40 eV for the O vacancy (+, spin 1/2), 1.47 eV for the P vacancy (+), 3.01 eV for B on O (2+, spin 1/2), 1.53 eV for O on P (+), 3.27 eV for Ba on O (2+), 4.46 eV for Ba on P (2+, spin 1/2), 2.36 eV for P on Ba (+), 2.63 eV for interstitial B (+), 3.21 eV for interstitial Ba (+, spin 1/2), 3.91 eV for B on O (+, spin 1), 4.63 eV for Ba on O (+, spin 1/2), 5.93 eV for Ba on P (+, spin 1) and 12.38 eV for O on B (+). Where a defect costs more at a greater charge, by these energies it never takes that charge with the Fermi level in the gap. For a lower form of Ba on P (5+) and B on O (5+) there is only a rough estimate from PBEsol, by which each would pin the Fermi level later. Around the BO₃ vacancy (3+), its 9 nearest Ba (at first 3.18 to 3.79 Å away) move about 0.2 Å outwards, counted from where the ion's middle was.", "n-type limit: −0.08 eV, counted from the conduction-band bottom into the gap, and so inside the band. Only with the Fermi level there would the Ba vacancy (2−) cost nothing. By HSE06's edges that is too near the edge to tell whether n-type doping is hindered. This is in the growth that favours n-type doping most, with chemical potentials, counted from the elements at 0 K, of −0.17 eV for Ba, −0.56 eV for B, −2.91 eV for P and −5.35 eV for O, in equilibrium with solid BaB₆ from the Materials Project, solid BaO from the Materials Project and solid Ba₄P₂O from the Materials Project.", "In that growth, with the Fermi level at the conduction-band bottom, the formation energies, in the order in which the acceptors would pin it, are 0.16 eV for the Ba vacancy (2−), 1.25 eV for O on Ba (4−), 0.73 eV for interstitial O (2−), 2.17 eV for P on Ba (5−), 2.27 eV for P on Ba (3−), 3.21 eV for P on Ba (4−, spin 1/2), 3.01 eV for O on Ba (3−, spin 1/2), 3.04 eV for B on O (3−), 2.32 eV for B on P (2−), 3.51 eV for the B vacancy (3−), 2.47 eV for interstitial P (2−, spin 1/2), 2.59 eV for O on Ba (2−), 2.85 eV for B on O (2−, spin 1/2), 3.18 eV for P on Ba (2−, spin 1/2), 4.84 eV for Ba on P (3−), 1.94 eV for interstitial P (−), 4.03 eV for Ba on P (2−, spin 1/2), 2.19 eV for P on O (−), 2.37 eV for B on P (−, spin 1/2), 5.12 eV for the B vacancy (2−, spin 1/2), 8.20 eV for O on B (3−), 3.35 eV for B on O (−), 3.91 eV for Ba on O (−, spin 1/2), 4.07 eV for Ba on P (−), 4.30 eV for O on Ba (−, spin 1/2), 4.63 eV for P on Ba (−, spin 1), 9.66 eV for O on B (2−, spin 1/2) and 11.69 eV for O on B (−). Where a defect costs more at a greater charge, by these energies it never takes that charge with the Fermi level in the gap. For a lower form of O on B (3−) there is only a rough estimate from PBEsol, by which it would pin the Fermi level later. Around the Ba vacancy (2−), its 3 nearest O (at first 2.73 Å away) move about 0.35 Å outwards.", "Interstitial P (2+), interstitial B (3+), interstitial B (2+), O on Ba (2+), O on Ba (+), O on B (3+), O on B (2+), P on B (2+), P on B (+) and interstitial O (−) are left out, since each doesn't hold that charge here, and takes electrons from the valence band or from distant atoms. The P vacancy (3−), the P vacancy (−), the P vacancy (2−), interstitial P (3−), O on B (5−), O on B (4−) and Ba on O (2−) are left out, since each doesn't hold that charge here, and gives electrons to the conduction band or to distant atoms. Whether a defect holds a charge was tested only in PBEsol or r²SCAN, so a state that is left out might be held with the Fermi level between r²SCAN's band edge and HSE06's. The n-type limit lies beyond r²SCAN's own band edge, so such a state could pin the Fermi level sooner. A hole or an electron in a wide orbital that is made of a band's own states is taken to move with that band's edge from r²SCAN to HSE06. The formation energies above include that change, which is 0.21 eV for interstitial Ba (+, spin 1/2), 0.67 eV for Ba on P (5+), 0.21 eV for interstitial P (2−, spin 1/2), 0.21 eV for O on Ba (3−, spin 1/2), 0.21 eV for P on Ba (4−, spin 1/2) and 0.21 eV for Ba on O (−, spin 1/2)."]}, "run_times": {"this_property": ["Our DFT code, r²SCAN single point (16 atoms, 32 k-points): 7 s on 4 vCPUs (AMD EPYC).", "Our DFT code, HSE06 single point with band energies (16 atoms, 32 k-points, bands at 1 k-point): 40 s on 16 vCPUs (AMD EPYC).", "Our DFT code, r²SCAN single point with band energies (16 atoms, 81 k-points, bands at 4 k-points): 11 s on 4 vCPUs (AMD EPYC).", "Our DFT code, r²SCAN DFPT Γ-point phonons, permittivity and Born charges with their ground state (16 atoms, 50 k-points, further k-points of its own for the field's response): 51 s on 16 vCPUs (AMD EPYC).", "pydefect, finite-size charge corrections, 221 runs: 2 to 4 s each on 4 vCPUs, summing to 9.1 min.", "Its runs, timed or not, include those on the perfect crystal, and any on an element, but not those behind its hull of competing phases."]}}